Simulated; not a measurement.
{"formula": "Co2CrIn", "space_group": "Fm-3m", "property": "optical response and colour of a metal", "method": {"name": "r²SCAN", "program": "dft", "known_error": "In our tests on 21 metals, its reflectance near 633 nm missed the measured one by 4 percentage points in the median, but by 19 to 28 in copper, TiN and AuAl₂, and in an earlier test by 38 in VN."}, "notes": ["The spectrum is that of independent particles, without local fields or spin–orbit coupling. The free electrons' damping isn't calculated, but taken as 0.1 eV. The transitions between bands are smeared by 0.1 eV, and their lifetimes, which would smooth peaks and dips, are left out.", "A reflectance is a flat surface's at normal incidence, and the colour is that of its mirror reflection in daylight. They and ε are means over polarisations. The film is free-standing and has that mean ε, and the sunlight is AM1.5G. The sphere is far smaller than the wavelength, and a value for a range is a mean over photon energy. The dip is the lowest clear local minimum from 390 to 750 nm, and its place is only rough.", "These are the figures of the magnetic order that is given, and can change much with that order. The plasma energy and colour can be far off if the moments are false. Its magnetic order, with its orbitals, has less symmetry than the structure, and so adds to any difference between polarisations. Domains, or warmth, would average that part out.", "The lowest plasmon is taken as the first energy at which ε₁ rises through zero with an ε₂ under 2, or under 5 if that zero is sharp. The strongest peak of energy loss can lie far higher. Over 8 eV ε₁ often grazes zero, so the plasmon can be many eV wide, and another zero could have counted. Its energy hasn't been tested against measurement.", "The remaining notes are on the crystal's structure and ground state.", "r²SCAN puts the magnetic metals Cr, Fe and Co too low in energy beside many of their compounds, so one that has been made can seem unstable, most of all where that element is among its competing phases.", "r²SCAN can give a metal moments that are too large, or that the real one lacks, and can choose the wrong order."], "caution": "The crystal's structure or ground state is in some doubt; see the notes after the results.", "structure": {"cell": {"a": 6.023}, "sites": [["Co", "8c", 0.25, 0.25, 0.25], ["Cr", "4a", 0, 0, 0], ["In", "4b", 0.5, 0.5, 0.5]], "relaxed_in": "r²SCAN", "starting_structure": "a calculated one from the Materials Project"}, "values": {"unscreened_plasma_energy_of_free_electrons_eV": 2.82, "polarisation_of_plasmon_and_onset": "in the direction in which the crystal conducts best", "lowest_plasmon_eV": 14.05, "interband_onset_eV": null, "reflectance_percent": {"450 nm": 48, "550 nm": 50, "633 nm": 50, "650 nm": 50}, "permittivity_at_633_nm": {"ε1": 6.3, "ε2": 20}, "dip_in_reflectance": {"wavelength_nm": 460, "reflectance_percent": 47}, "interband_ε2": {"0.5 eV": 39, "0.75 eV": 34, "1 eV": 30, "1.25 eV": 24, "1.5 eV": 24, "2 eV": 20, "3 eV": 21, "5 eV": 6.5}, "colour_CIELAB": {"L*": 76, "a*": 1, "b*": 1, "C*": 1}, "sunlight_absorbed_by_an_opaque_piece_percent": 47, "daylight_through_a_10_nm_film_percent": 23, "width_of_hyperbolic_range_eV": null, "absorption_of_a_small_sphere_in_water_um2_per_um3": {"400 to 700 nm": 12, "700 to 1350 nm": 5.0}, "mean_interband_ε2_from_800_to_2500_nm": 30}, "ground_state": {"method": "r²SCAN", "program": "dft", "energy_above_hull_meV_per_atom": 209, "magnetic_order": "antiferromagnetic"}, "notes_on_the_results": {"notes": ["The free electrons' plasma energy is 2.82 eV (3.3 at 35° from a, 3.3 at 43° from c and 1.5 at 55° from a). The plasmon is given for light polarised in the direction in which the crystal conducts best. That polarisation's ε₁ first rises through zero at 0.88 eV, but with an ε₂ of 33 that is too damped to count as a plasmon. The lowest zero that is sharp, or has little loss, is the plasmon at 14.05 eV.", "For light polarised in the direction in which the crystal conducts best, the ε₂ of the transitions between bands is already over 1 at 0.3 eV, the lowest energy that is looked at, so no onset is given. A clear window, in which it stays under 1 just above the plasmon, is looked for only where the plasmon lies under 5 eV.", "At 633 nm, depending on the polarisation, the reflectance runs from 44 to 53%, a contrast of 9 points.", "The absorption of a small sphere of it in water has no strong, clear peak between 0.5 and 5 eV, but rises to 67 μm² per μm³ by 5 eV. The sphere's plasmon needs ε₁ near −3.5 and a small ε₂.", "From 4.99 eV to 5.60 eV, ε₁ is negative for one polarisation and positive for another, and that is the widest of several such stretches. But to count as hyperbolic it has to be larger in size than ε₂ in both, and no such range is 0.05 eV wide. Within that stretch it comes nearest at 5.26 eV, where ε is −1.1 + 6.7i at 42° from c and 1.0 + 5.8i at 55° from a.", "The order of its spins splits polarisations that the structure makes alike, so its contrast between polarisations and any hyperbolic range may owe something to that order, and aren't given as values.", "The remaining notes are on the crystal's structure and ground state.", "In its magnetic order, a distortion strains the crystal by up to 1.0% and shifts atoms by up to 0.04 Å, which is averaged out in the structure that is given."]}, "run_times": {"this_property": ["r²SCAN single point with independent-particle optics (8 atoms, 2,048 k-points, 65 empty bands, spin-polarised): 35 min on 16 vCPUs (AMD EPYC)."]}}